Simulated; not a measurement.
{"formula": "Rb2KGeBr5", "space_group": "Cmc2_1", "property": "orbital make-up of the electronic states", "method": {"name": "r²SCAN+rVV10, with Löwdin's projections of the states", "program": "our DFT code", "known_error": "In our tests on 61 crystals, our DFT code and VASP agreed within 0.05 eV on a centre and 1 point on a share nine times in ten, but another choice of orbitals often changes a share by 10 to 60% of itself, and typically moves a centre by 0.1 eV, or by 0.3 for an early metal's d and 0.7 for a metal's p."}, "notes": ["Our DFT code projects the states on free atoms' orbitals, made orthogonal by Löwdin's method, and our own script averages over energy, so counts and shares are approximate.", "A shell's centre is the mean energy of the middle 80% of its filled states, over all its element's atoms, and its marks are the means around their 10% and 90% points. Its count includes its share of the bonds, so a formally empty shell has one too.", "Energies are from the valence-band top, and states are counted down to −17 eV. A shell may have gaps between its marks, so its centre is a mean and needn't be a level. Weight in a distant band can pull a mark far out, and the centre too.", "The shares of the highest filled and the lowest empty state are means over any states that are degenerate with them. Those within 0.3 eV can differ, since a flatter band nearby can outweigh that state.", "The rest of the states lies in shells that aren't named, such as most elements' outer s, or in no orbital, as between the atoms. Most metals' empty p shells aren't projected on, so their neighbours' counts and shares take in part of that weight.", "These states are calculated without spin–orbit coupling, which would split Br 4p and Rb 4p.", "The remaining notes are on the crystal's structure and ground state.", "The gap of a halide in r²SCAN+rVV10 is typically 25 to 35% too narrow, by our tests."], "caution": "The crystal's structure or ground state is in some doubt; see the notes after the results.", "values": {"filled_shells": {"Rb 4p": {"electrons_per_atom": 6.0, "centre_eV": -10.48, "lower_mark_eV": -10.7, "upper_mark_eV": -10.3}, "K 3p": {"electrons_per_atom": 6.0, "centre_eV": -13.24, "lower_mark_eV": -13.5, "upper_mark_eV": -13.1}, "Ge 4s": {"electrons_per_atom": 1.9, "centre_eV": -6.66, "lower_mark_eV": -10.2, "upper_mark_eV": -0.8}, "Ge 4p": {"electrons_per_atom": 1.7, "centre_eV": null, "lower_mark_eV": null, "upper_mark_eV": -1.8}, "Br 4p": {"electrons_per_atom": 5.6, "centre_eV": -2.3, "lower_mark_eV": -3.9, "upper_mark_eV": -1.3}}, "shares_within_0.3_eV_of_the_valence_band_top_percent": {"Br 4p": 61, "Ge 4s": 30, "Ge 4p": 7, "the rest": 2}, "shares_within_0.3_eV_of_the_conduction_band_bottom_percent": {"Ge 4p": 74, "Br 4p": 10, "Ge 4s": 1, "the rest": 14}, "shares_of_the_highest_filled_state_percent": {"Br 4p": 63, "Ge 4s": 33, "Ge 4p": 3, "the rest": 1}, "shares_of_the_lowest_empty_state_percent": {"Ge 4p": 79, "Br 4p": 5, "the rest": 16}}, "structure": {"cell": {"a": 5.337, "b": 18.644, "c": 12.308}, "sites": [["Rb", "4a", 0, 0.1081, 0], ["Rb", "4a", 0, 0.1379, 0.3689], ["K", "4a", 0, 0.2105, 0.6775], ["Ge", "4a", 0, 0.4663, 0.2449], ["Br", "4a", 0, 0.0332, 0.7141], ["Br", "4a", 0, 0.2889, 0.0163], ["Br", "4a", 0, 0.3305, 0.3297], ["Br", "4a", 0, 0.3802, 0.683], ["Br", "4a", 0, 0.4871, 0.9355]], "relaxed_in": "r²SCAN+rVV10", "starting_structure": "a calculated one from the Alexandria database"}, "ground_state": {"method": "r²SCAN+rVV10", "program": "our DFT code", "energy_above_hull_meV_per_atom": 38, "magnetic_order": "none"}, "notes_on_the_results": {"notes": ["Part of Ge 4p lies far down, among the s bands, which pull its lower mark down to −14.7 eV, and can pull its centre too, which comes out at −4.82 eV, so neither is given as a value.", "The highest energy at which Rb 4p holds most of the states is −10.29 eV, and the next band begins 1.65 eV above that. The highest energy at which K 3p holds most of the states is −13.09 eV, and the next band begins 2.40 eV above that.", "The remaining notes are on the crystal's structure and ground state.", "The crystal's relaxation moved far from the starting structure."]}, "run_times": {"this_property": ["Our DFT code, r²SCAN+rVV10 single point with density of states (18 atoms, 75 k-points, 605-point k-mesh for the density of states): 2.6 min on 16 vCPUs (Intel Xeon)."]}}